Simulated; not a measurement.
{"formula": "Mn2B", "space_group": "I4/mcm", "property": "barrier to an atom's migration", "of": {"atom": "Mn", "mechanism": "vacancy", "path": "the easiest that leads in all three directions"}, "method": {"name": "r²SCAN in a supercell, on paths from nudged elastic bands in the learned potential PET-OMat", "program": "The DFT code, with UPET 0.3.1 and ASE 3.30 for the paths"}, "notes": ["The barrier is the least energy, above the lowest form of one isolated vacancy, at which the hops that were found join into one network in three directions. The energy to make the vacancy, its binding to other defects, and zero-point motion are left out.", "The supercell has 48 atoms and repeats every 8.4 Å, with the crystal's lattice held. The vacancy is neutral, since the crystal is a metal.", "The potential's own figures and the size corrections come from structures that the learned potential PET-OMat relaxed and DFT didn't. The potential was trained on PBE.", "Each energy has its own size correction, for the strain between the defect and its periodic copies, which the potential finds in a cell of 288 atoms.", "The search follows a limited number of forms and hops, and can miss a lower path.", "Fixed settings of the search for hops, unless a run says otherwise: BFGS relaxes the defect's forms to 0.015 eV/Å or for 150 steps, whichever comes first. Each hop is first relaxed halfway along, in up to 5 of the roomiest ways past the atoms in between. Only hops that may bear on a barrier, and a few more, get a band, by one of those ways. Another way gets one only if its middle lies below that band's top, so a lower way can be missed. A band starts with 5 to 9 images between its ends, and has springs of 1 eV/Å² and the improved tangent. FIRE moves it to 0.3 eV/Å or for 25 steps, and then, with its top image climbing and looser limits for the others, to 0.04 eV/Å or for 80 steps. A band that passes a resting place is split there. A top image that hasn't settled is then moved on its own, by BFGS. A hop is given up if its ends relax to other places, if over 0.12 eV/Å is left on its top image, or if an atom jumps over 2.2 Å between images. In a larger cell BFGS relaxes each form and saddle to 0.01 eV/Å or for 110 steps, with a saddle kept from moving along its band. Any band still running 120 minutes into the search is stopped, and so is any relaxation at 180 minutes.", "Fixed settings of DFT's correction of a hop: it takes up to 10 quasi-Newton steps, which start from the potential's force constants and move no atom over 0.2 Å. They end once the next is predicted to change the energy by under 0.02 eV, or 0.06 after the last that is allowed, and that change is added. A saddle whose first forces reach 0.15 eV/Å (rms) is also tested by a step off it, if any step is left.", "The remaining notes are on the crystal's structure and ground state.", "r²SCAN can give a metal moments that are too large, or that the real one lacks, and can choose the wrong order."], "caution": "Some of these results are doubtful; see the notes after them.", "structure": {"cell": {"a": 5.097, "c": 4.229}, "sites": [["Mn", "8h", 0.1625, 0.6625, 0], ["B", "4a", 0, 0, 0.25]], "relaxed_in": "r²SCAN", "starting_structure": "a measured one from the Crystallography Open Database"}, "values": {"barrier_in_all_three_directions_eV": 2.19, "hops_calculated_in_DFT": [{"between": "two Mn sites", "length_Å": 2.7, "direction": "in the ab plane", "saddle_above_the_lowest_form_eV": 2.19}], "neighbours_of_the_moving_atom": {"at_the_limiting_saddle": "2 B at 2.01 Å and 3 Mn at 2.34 Å", "nearest_other_atom_there": "B at 2.61 Å", "nearest_B_there_had_they_not_moved": "1.63 Å", "nearest_B_when_it_is_on_its_lattice_site": "4 at 2.18 Å"}, "size_correction_in_the_barrier_eV": 0.0, "by_the_learned_potential_alone": {"barrier_in_all_three_directions_eV": 2.21, "energies_along_the_limiting_hop_without_size_correction_eV": [0.0, 0.45, 1.59, 2.2, 1.6, 0.47, 0.0], "limiting_hop_bows_by_Å": 0.0}}, "ground_state": {"method": "r²SCAN", "program": "dft", "energy_above_hull_meV_per_atom": 40, "magnetic_order": "ferrimagnetic"}, "notes_on_the_results": {"notes": ["The path also needs 1 other kind of hop, with a lower saddle, which this calculation left to the potential.", "The supercell's net moment is 5.9 μB with the vacancy at rest, and 4.9 at the saddle, where the moving Mn has 3.0. Each was started from one pattern of spins, and other states of the spins or orbitals, which weren't searched, could shift the barrier. Hops that differ only in the spins of their two sites count as one, so another of them may be lower.", "On the potential's vacancy and saddle, r²SCAN found forces of 0.31 eV/Å (rms). Relaxing them in r²SCAN moved atoms by up to 0.11 Å. That took 3 steps for the vacancy and 6 steps for the saddle.", "Of 5 candidate hops, the potential has a finished band for 4. With no correction for the cell's size, it has the limiting hop's top at 2.20 eV. The lowest hops that this calculation left to the potential are one of 2.34 Å along ⟨110⟩, with its top at 0.83 eV; one of 2.46 Å, at 1.68 eV; one of 2.69 Å in the ac plane, at 3.04 eV.", "The easiest path, which crosses the crystal in the (1 −1 0) plane, takes 1.67 eV, by a calculation that rests partly on structures which only the potential relaxed.", "For such a defect a potential can be much farther from DFT than for a simple ion in a salt. To the potential this lattice is stretched, with a mean tension of 8.4 GPa, which can shift its own values. PET-OMat takes no spins as input, and learned mostly from parallel ones.", "In the supercell the potential has 1.68 eV for the saddle that limits its own easiest path, and on the same structures, with no atom moved, a second potential, MACE-MPA-0, has 1.55 eV.", "The remaining notes are on the crystal's structure and ground state.", "In its magnetic order, a distortion strains the crystal by up to 1.0% and shifts atoms by up to 0.01 Å, which is averaged out in the structure that is given."]}, "run_times": {"this_property": ["The learned potential PET-OMat, relaxations and nudged elastic bands for a vacancy's hops, then single points of the smaller cell in MACE-MPA-0 (47 atoms, at least 4 paths, minima and saddles relaxed again with 287 atoms): 59 s on 16 vCPUs (Intel Xeon).", "The learned potential PET-OMat, finite-difference Hessian to precondition DFT's steps, 2 runs (47 atoms): 26 to 30 s each on 4 vCPUs (AMD EPYC).", "r²SCAN single point, 12 runs (47 atoms, 5×5×5 k-mesh, spin-polarised): 2.9 to 14 min each on 16 vCPUs, summing to 69 min.", "Together these used 19 vCPU-hours."]}}